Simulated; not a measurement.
{"formula": "GaP", "space_group": "F-43m", "property": "Pockels effect", "method": {"name": "r²SCAN perturbation theory for χ⁽²⁾, the Raman tensors, the Born charges and the vibrations at Γ, in a clamped cell at 0 K and at low optical frequency", "program": "The DFT code, with our own scripts for combining those by Veithen, Gonze and Ghosez's formula", "known_error": "In our tests on ten bulk crystals with gaps over 1.5 eV in r²SCAN, a main entry was typically 16% from the measured one and 0.6 to 1.3 times it, but three or four times off against films of AlN and GaN, and other entries were rougher."}, "notes": ["r is in Voigt's notation, with x, y and z along a, b and c. Symmetry gives the entries that aren't listed, and all change sign in the inverted crystal.", "Each largest value is over all polarisations of the light and directions of the field. The field's sense, which isn't given, is the one that makes r positive, and its parts' signs follow that.", "A field E changes the refractive index n by −n³rE/2.", "A direction in square brackets is a lattice vector's.", "The remaining notes are on the crystal's structure and ground state.", "The gap in r²SCAN is typically 20 to 30% too narrow, by our tests."], "values": {"largest_r_pm_per_V": 1.61, "largest_n3r_pm_per_V": 46.2, "largest_n3r_over_the_permittivity_along_the_field_pm_per_V": 4.06, "of_the_largest_r": {"light_polarised": "along [111]", "field": "along [111]", "electrons_part_pm_per_V": 2.22, "ions_part_pm_per_V": -0.61, "clamped_permittivity_along_the_field": 11.4, "vibrations_that_give_most": [{"frequency_cm-1": 360, "part_pm_per_V": -0.61, "kinetic_energy": "69% on P and 31% on Ga"}]}, "r_pm_per_V": {"r41": -1.4}, "electrons_parts_pm_per_V": {"r41": -1.92}, "ions_parts_pm_per_V": {"r41": 0.52}, "refractive_index": 3.06}, "measured": ["Measured: refractive index 3.31 (typical value).", "Measured: refractive index 3.3 (at 650 nm).", "Measured: refractive index 2.964 (at 10000 nm)."], "structure": {"cell": {"a": 5.451}, "sites": [["Ga", "4a", 0, 0, 0], ["P", "4c", 0.25, 0.25, 0.25]], "relaxed_in": "r²SCAN", "starting_structure": "a measured one from the Crystallography Open Database"}, "ground_state": {"method": "r²SCAN", "program": "dft", "energy_above_hull_meV_per_atom": 0, "magnetic_order": "none"}, "notes_on_the_results": {"notes": ["The electrons' response keeps r²SCAN's own gap, which is about 1.9 eV on its k-mesh, though a mesh can miss the band edges. The cell is clamped, as above its acoustic resonances, so the part that a piezoelectric strain adds is left out.", "The product n³r is largest for about the same light and field as r.", "The ratio of n³r to the clamped permittivity along the field is largest for about the same light and field as r."]}, "run_times": {"this_property": ["r²SCAN DFPT Raman tensors and χ⁽²⁾ with their ground state (2 atoms, 6×6×6 k-mesh, 8×8×8 k-mesh for the field's response in a reduced basis): 2.0 min on 16 vCPUs (Intel Xeon).", "r²SCAN DFPT Γ-point phonons, permittivity and Born charges with their ground state (2 atoms, 7×7×7 k-mesh, 8×8×8 k-mesh for the field's response in a reduced basis): 32 s on 4 vCPUs (Intel Xeon).", "Together these used 35 vCPU-minutes."]}}